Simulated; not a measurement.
{"formula": "Rb6I2BrCl2", "space_group": "C2/m", "property": "magnetic ground state among collinear orders", "method": {"name": "r²SCAN+rVV10", "program": "dft", "known_error": "On oxides and halides that come out as metals without a U in our tests, it told rightly whether a magnet has a net moment or is an antiferromagnet in 25 of 44, and gave moments to 32 of 38 that have no magnetic order. Its competing phases and elements may have used any of our builds. Put on one zero, their energies agreed within 0.13 meV per atom in nine of ten, but about one magnetic run in fifty ended in another state."}, "notes": ["The values with spin–orbit coupling rest on a further run, with no atom moved and the spins started along c. All the others leave it out.", "The polarisation is averaged over about 0.1 eV.", "Without a U, r²SCAN+rVV10 can turn an insulating oxide or halide with moments into a metal.", "r²SCAN+rVV10 can give a metal moments that are too large, or that the real one lacks, and can choose the wrong order."], "caution": "Some of these results are doubtful; see the notes after them.", "structure": {"cell": {"a": 8.479, "b": 14.717, "c": 8.489, "beta": 108.88}, "sites": [["Rb", "4i", 0.277, 0, 0.269], ["Rb", "8j", 0.2489, 0.1675, 0.7265], ["I", "4g", 0, 0.1636, 0], ["Br", "2c", 0, 0, 0.5], ["Cl", "4h", 0, 0.331, 0.5]], "relaxed_in": "r²SCAN+rVV10", "starting_structure": "a calculated one from the Alexandria database"}, "values": {"magnetic_order": "ferromagnetic", "kind_of_order_is_decided_in_this_method": true, "net_moment_μB_per_formula_unit": 0.99, "magnetisation_T": 0.023, "with_spin_orbit": {"net_spin_moment_μB_per_formula_unit": 0.96}, "without_it_on_the_same_k_points": {"net_spin_moment_μB_per_formula_unit": 0.96}, "list_of_orders": [{"order": "parallel spins", "energy_meV_per_magnetic_atom": 0}, {"order": "no moments", "energy_meV_per_magnetic_atom": 18.9}]}, "ground_state": {"method": "r²SCAN+rVV10", "program": "dft", "energy_above_hull_meV_per_atom": 45}, "notes_on_the_results": {"notes": ["By their coarse meshes of k-points, the list's energies can be several meV off.", "The moment lies between the atoms.", "This is the lowest state found from seven collinear starts. The list's distances and energies, per Rb or I or Br atom, are from rougher runs with fewer k-points, on the structure relaxed from parallel spins. With the two compared states relaxed and with the full k-points, the best other state lies 19.5 meV per Rb or I or Br atom higher. Most of the moment lies outside the spheres of the atoms that count as magnetic, so these energies aren't couplings between those atoms' spins.", "It isn't a half-metal: the majority spin has a gap of 1.02 eV, but the bands that touch have opposite spins."]}}